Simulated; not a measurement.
{"formula": "Mg2ZnSnF8", "space_group": "Cmmm", "property": "orbital make-up of the electronic states", "method": {"name": "r²SCAN, with Löwdin's projections of the states", "program": "our DFT code", "known_error": "In our tests on 61 crystals, our DFT code and VASP agreed within 0.05 eV on a centre and 1 point on a share nine times in ten, but another choice of orbitals often changes a share by 10 to 60% of itself, and typically moves a centre by 0.1 eV, or by 0.3 for an early metal's d and 0.7 for a metal's p."}, "notes": ["Our DFT code projects the states on free atoms' orbitals, made orthogonal by Löwdin's method, and our own script averages over energy, so counts and shares are approximate.", "A shell's centre is the mean energy of the middle 80% of its filled states, over all its element's atoms, and its marks are the means around their 10% and 90% points. Its count includes its share of the bonds, so a formally empty shell has one too.", "What a shell has below the lowest energy that is counted, as in the 2s bands of N, O and F, is left out, so its count can be short.", "In our tests against measurement (in arXiv:1505.05245 and arXiv:2007.11150), r²SCAN put the d states of Zn and Cd 1.6 to 3.2 eV too high.", "Energies are from the valence-band top, and states are counted down to −12 eV, or −17 for Zn 3d and Sn 5s. A shell may have gaps between its marks, so its centre is a mean and needn't be a level. Weight in a distant band can pull a mark far out, and the centre too.", "The shares of the highest filled and the lowest empty state are means over any states that are degenerate with them. Those within 0.3 eV can differ, since a flatter band nearby can outweigh that state.", "The rest of the states lies in shells that aren't named, such as most elements' outer s, or in no orbital, as between the atoms. At the lowest empty state it is so large that the named shells are a poor description. Most metals' empty p shells aren't projected on, so their neighbours' counts and shares take in part of that weight.", "These states are calculated without spin–orbit coupling, which would split Sn 5p.", "The remaining notes are on the crystal's structure and ground state.", "The gap of a halide in r²SCAN is typically 25 to 35% too narrow, by our tests."], "values": {"filled_shells": {"Zn 3d": {"electrons_per_atom": 10.0, "centre_eV": -5.11, "lower_mark_eV": -6.7, "upper_mark_eV": -3.0}, "Sn 5s": {"electrons_per_atom": 1.9, "centre_eV": -3.26, "lower_mark_eV": -7.8, "upper_mark_eV": -0.1}, "Sn 5p": {"electrons_per_atom": 0.7, "centre_eV": -5.53, "lower_mark_eV": -6.6, "upper_mark_eV": -4.1}, "F 2p": {"electrons_per_atom": 5.8, "centre_eV": -4.73, "lower_mark_eV": -6.5, "upper_mark_eV": -3.3}}, "shares_within_0.3_eV_of_the_valence_band_top_percent": {"Sn 5s": 52, "F 2p": 44, "the rest": 4}, "shares_within_0.3_eV_of_the_conduction_band_bottom_percent": {"Sn 5p": 50, "F 2p": 10, "the rest": 39}, "shares_of_the_highest_filled_state_percent": {"Sn 5s": 53, "F 2p": 46, "the rest": 2}, "shares_of_the_lowest_empty_state_percent": {"Sn 5p": 33, "F 2p": 10, "the rest": 57}}, "structure": {"cell": {"a": 6.832, "b": 6.98, "c": 6.494}, "sites": [["Mg", "4k", 0, 0, 0.2362], ["Zn", "2b", 0.5, 0, 0], ["Sn", "2c", 0.5, 0, 0.5], ["F", "4i", 0, 0.1946, 0], ["F", "4j", 0, 0.1689, 0.5], ["F", "8o", 0.2877, 0, 0.216]], "relaxed_in": "r²SCAN", "starting_structure": "a calculated one from the Alexandria database"}, "ground_state": {"method": "r²SCAN", "program": "our DFT code", "energy_above_hull_meV_per_atom": 103, "magnetic_order": "none"}, "run_times": {"this_property": ["Our DFT code, r²SCAN single point with density of states (12 atoms, 100 k-points, 1,296-point k-mesh for the density of states): 12 s on 16 vCPUs (AMD EPYC)."]}}